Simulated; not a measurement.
{"formula": "CaSO4", "space_group": "Cmcm", "property": "point defect", "of": {"defect": "F on O's site", "site": ["O", "8f", 0, 0.2036, 0.5813]}, "method": {"name": "r²SCAN supercell at one k-point, searched from several starting structures in PBEsol, corrected for its size, and set against HSE06's band edges", "program": "VASP 6.6.1, with our DFT code for the band edges and the permittivity, and pydefect 0.10.1 for the correction", "known_error": "Twenty donors' levels were 0.15 eV from measured ones on average, but the seven deeper than 0.1 eV were 0.4 off and the worst 1.4; formation energies were 0.5 eV off for Schottky and Frenkel pairs, nearly all in halides, and a like calculation of neutral oxygen vacancies was 0.8 eV off."}, "notes": ["Only the nearest neighbours are listed, so longer bonds may be left out.", "The remaining notes are on the crystal's structure and ground state.", "The gap in r²SCAN is typically 20 to 30% too narrow, by our tests."], "caution": "Some of these results are doubtful; see the notes after them.", "structure": {"cell": {"a": 7.005, "b": 6.203, "c": 7.011}, "sites": [["Ca", "4c", 0, 0.1495, 0.25], ["S", "4c", 0, 0.6531, 0.25], ["O", "8f", 0, 0.2036, 0.5813], ["O", "8g", 0.1702, 0.512, 0.25]], "relaxed_in": "r²SCAN", "starting_structure": "a measured one from the Crystallography Open Database"}, "values": {"stable_charges": null, "transition_levels": null, "formation_energy_with_fermi_level_at_valence_band_top_eV": null, "formation_energy_with_fermi_level_in_mid_gap_eV": null}, "ground_state": {"method": "r²SCAN", "program": "our DFT code", "energy_above_hull_meV_per_atom": 0, "magnetic_order": "none"}, "notes_on_the_results": {"notes": ["Charges from +1 to −3 were calculated, in a supercell of 72 atoms whose images lie 9.9 Å apart. There, at one mean-value k-point, away from Γ, VASP relaxed 16 defect structures with PBEsol, and then, with r²SCAN, the best at each charge that the defect held. A relaxation stops, often at its first step in the second functional, once it is predicted to gain under 4 meV more in the first or 8 meV in the second, and that gain is counted. One that runs out of steps may have up to 50 meV left. The size correction (after Kumagai and Oba) uses a static permittivity of 5.8 to 7.3 by axis. Of two sites it is on the one that is lowest at a charge of +1, by 0.00 eV in PBEsol. Its other charges were started only there, and on another site its levels may differ.", "The band edges are HSE06's, by our DFT code, 8.1 eV apart. Aligned by the mean electrostatic potential, HSE06's valence-band top lies 0.83 eV below r²SCAN's, and its conduction-band bottom 0.36 eV above r²SCAN's, whose gap is 6.90 eV with the supercell's settings. Unless it is said below, a deep level stays put while those edges move, so its depth changes by that edge's shift.", "The defect's levels aren't settled, since at a charge of −3 the whole cell rearranged. Started from the same rearrangement, the perfect supercell gains nothing that matters in PBEsol, so the rearrangement is the defect's own, and reaches too far for this cell.", "The study goes on without counting those runs of the defect, so none of the numbers below is settled. That leaves no calculated state at a charge of −3, though one there may be stable. It may lie far lower, so any formation energy below may be far too high, and any charge beyond those that were calculated is a guess. As the Fermi level rises through the gap, the defect's charge goes from +1 to 0, then −1, then −2. (+1/0) isn't settled: it comes out 2.94 eV above the valence-band top and 5.15 eV below the conduction-band bottom, but would move towards the trapped hole's level by as much as that one is too deep. The crossing (+1/−1) doesn't depend on that, and lies 3.50 eV above the valence-band top. (0/−1) lies 4.06 eV above the valence-band top and 4.03 eV below the conduction-band bottom: its hole traps itself on and around one S (one with 3 O neighbours). That comes from the closed shell's own orbital, counted from the band edge, which avoids the self-interaction that spreads such a carrier. This level moves with that edge, so HSE06's shift is no part of its depth. In our tests a carrier that spreads this far over its neighbours came out 0.2 to 0.3 eV too deep in a cell of the usual size. (−1/−2) lies 7.95 eV above the valence-band top and 0.14 eV below the conduction-band bottom.", "At a charge of +1, it has 1 S at 1.63 Å and 1 Ca at 2.49 Å, where O had 1 S at 1.48 Å and 1 Ca at 2.35 Å. At a charge of −1, it has 2 Ca at 2.17 to 2.25 Å, 1 S at 2.53 Å and 2 O at 2.53 Å, where O had 1 S at 1.48 Å and 1 Ca at 2.35 Å, and lies 1.1 Å off the site. At a charge of −2, with one unpaired electron and 77% of the atoms' spin on one S and one O, it has 2 Ca at 2.18 to 2.29 Å, 1 S at 2.53 Å and 2 O at 2.56 Å, where O had 1 S at 1.48 Å and 1 Ca at 2.35 Å, and lies 1.0 Å off the site, and one O atom has moved 0.8 Å away from the defect's site. At a charge of 0 the defect has the trapped hole. 39% of its orbital is on one S, with 42% in all on three O and 14% on one F nearby. The S's 3 bonds to O, of 1.54 Å, shorten by 0.05 Å. The S moves 0.19 Å relative to those neighbours. Farther out, one F at 2.53 Å moves most, by 0.52 Å.", "Formation energy, not settled: 1.30 eV with the Fermi level in mid-gap (−1.64 eV at the valence-band top and −2.88 eV at the conduction-band bottom), under the conditions of growth that favour the defect most, with chemical potentials, counted from the elements at 0 K, of −2.46 eV for F and −1.63 eV for O, in equilibrium with elemental S, solid CaF₂ from the Materials Project and solid SO₂F₂ from the Materials Project. Where the energy is below zero, the defect would form until it had moved the Fermi level.", "At a charge of 0 the defect can capture an electron from the conduction-band bottom, which frees 4.03 eV. Its luminescence isn't settled, since its levels aren't, so these numbers are only for information. The atoms then move, by 4.0 amu^½ Å in mass-weighted distance, and give 2.10 eV to phonons, so the emission peaks at 1.93 eV. Of that relaxation, 0.48 eV is the correction for the cell's size, mostly for the ions' polarisation beyond it. The motion and its forces are only those within the cell. By the forces that set off that motion, the phonons' mean energy is 79 meV, and so the Huang–Rhys factor is 27. That makes the band 0.96 eV wide at half its height in the cold, and 1.01 eV at 300 K. The two states' parabolas cross 0.44 eV up, which is the classical barrier to capture without light. Any error in HSE06's gap passes into these energies.", "At a charge of −3 at least one starting structure didn't settle, or rearranged the whole cell, and is left out. That near the conduction-band bottom, and at so high a charge, (−1/−2) may not lie in the gap at all, given the error of the correction for the cell's size.", "These further numbers aren't settled. A state at a charge of −3 isn't counted, since the whole cell rearranged. If it is counted, then by r²SCAN's own states, at +1, 0, −1, −2 and −3, without the trapped one, (−1/−3) lies 1.89 eV below the conduction-band bottom."]}, "run_times": {"this_property": ["Our DFT code, r²SCAN single point (12 atoms, 72 k-points): 7 s on 4 vCPUs (AMD EPYC).", "Our DFT code, HSE06 single point (12 atoms, 32 k-points): 12 s on 16 vCPUs (AMD EPYC).", "Our DFT code, r²SCAN single point with band energies (12 atoms, 108 k-points, bands at 4 k-points): 8 s on 4 vCPUs (AMD EPYC).", "Our DFT code, r²SCAN DFPT Γ-point phonons, permittivity and Born charges with their ground state (12 atoms, 72 k-points, further k-points of its own for the field's response): 16 s on 16 vCPUs (AMD EPYC).", "pydefect, finite-size charge corrections, 21 runs: 2 to 5 s each on 4 vCPUs, summing to 55 s.", "Its runs, timed or not, include those on the perfect crystal, and any on an element, but not those behind its hull of competing phases."]}}